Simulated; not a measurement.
{"formula": "Mg3RhPt2In3", "space_group": "P-62m", "property": "plasma frequency and Fermi velocity", "method": {"name": "r²SCAN", "program": "The DFT code and BoltzTraP2 26.3.1", "known_error": "In our tests on 28 metals, its plasma frequencies missed the measured ones by 13% in the median and were mostly too high, most of all in the magnets Fe and FeSn, at 1.7 and 2.6 times the measured."}, "notes": ["BoltzTraP2 interpolated the bands from 1728 irreducible k-points. The sums over the Fermi surface are at 300 K, without spin–orbit coupling. The plasma frequency is Drude's, unscreened. All electrons are taken to have one mean free path λ, which isn't calculated. Correlations that make electrons heavier are left out."], "structure": {"cell": {"a": 7.491, "c": 3.445}, "sites": [["Mg", "3f", 0.3921, 0, 0], ["Rh", "1a", 0, 0, 0], ["Pt", "2d", "1/3", "2/3", 0.5], ["In", "3g", 0.7252, 0, 0.5]], "relaxed_in": "r²SCAN", "starting_structure": "a calculated one from the Alexandria database"}, "values": {"plasma_frequency_eV": 4.73, "rms_fermi_velocity_1e5_m_per_s": 6.71, "resistivity_times_mean_free_path_1e-16_ohm_m2": 15.7, "lowest_plasma_frequency_eV": 3.99, "highest_plasma_frequency_eV": 5.06, "resistivity_times_mean_free_path_along_best_axis_1e-16_ohm_m2": 14.8, "resistivity_times_mean_free_path_along_worst_axis_1e-16_ohm_m2": 17.9}, "ground_state": {"method": "r²SCAN", "program": "dft", "energy_above_hull_meV_per_atom": 55, "magnetic_order": "none"}, "notes_on_the_results": {"notes": ["The plasma frequency is 5.06 eV in the ab plane and 3.99 along c, with a root mean square of 4.73. On their own k-mesh, these sums have 0.35 states per eV and atom at the Fermi level.", "The resistivity times λ is 14.8 × 10⁻¹⁶ Ω m² in the ab plane and 17.9 along c, with a harmonic mean of 15.7."]}, "run_times": {"this_property": ["r²SCAN single point with band energies, 2 runs (9 atoms, 324 k-points): 27 s (bands at 64 k-points) and 35 s (bands at 120 k-points) on 4 vCPUs (AMD EPYC).", "r²SCAN single point with band energies, 7 runs (9 atoms, 324 k-points): from 18 s (bands at 280 k-points) to 41 s (bands at 1,728 k-points) on 16 vCPUs (AMD EPYC), summing to 2.8 min.", "BoltzTraP2, band interpolation and Boltzmann transport, 5 runs (9 atoms, 4 bands): from 10 s (64 irreducible k-points) to 35 s (1,728 irreducible k-points) on 4 vCPUs (AMD EPYC), summing to 85 s.", "Together these used 55 vCPU-minutes."]}}